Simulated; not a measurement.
{"case": "N in place of Si at the interface of C49-TiSi₂(021) on Si(110)", "method": "The results below are calculated by density functional theory, and not measured. Each follows the name of its functional. The learned potential PET-MAD relaxed 297 starting structures. From its lowest, undistorted sites, forms found in other regions and displacements of the best, r²SCAN in our DFT code (PAW, 500 eV, Gaussian smearing of 0.1 eV) relaxed 41 to 0.02 eV/Å on a shifted 3×3 k-mesh, and gave the listed sites' values on 5×5. The slab has a dipole correction. Its two ends are held, at the distance that PET-MAD's relaxation or else the clean cell gave, unless r²SCAN's stress across it was over 0.3 GPa and so reset that. HSE06, also in our DFT code, ran on the whole cell at r²SCAN's structures. Its value is its difference from r²SCAN on 2×2, added to r²SCAN's. Taking that on 2×2 with another shift instead moves the energies and shifts that are given by up to 0.02 eV. For 6 of HSE06's sites our DFT code warned that a state with a gap or unpaired electrons might lie lower, which wasn't pursued. Band edges are the bulk crystal's in the same functional, placed in the cell by the potential at its atoms. For the lower density, only each region's lowest site, and any undistorted rival of a distorted one, were relaxed again by r²SCAN in a wider cell, with spin where they had it and values on 2×3. The meshes leave a change of under about 0.03 eV between the densities unresolved. A site has spin only where a moment is given. Nothing has spin–orbit coupling.", "check_against_measurements": "This method failed its check against measurements: r²SCAN missed 14 segregation and partition energies at silicides and germanides by 0.46 eV (root mean square), against 0.28 eV for guessing zero, though nearly all of those rest on one study each and about half weren't at equilibrium. Its shifts at the lowest site missed 22 measured changes in the effective barrier, mostly at unknown densities of dopant, by 0.26 eV, against 0.29 eV for guessing no change, and had the right sign for only 11 of the 15 that were 0.1 eV or more. No measurement tested the segregation energy from the semiconductor's interior, which site is lowest, the barriers themselves, or any value in HSE06 or at the lower density.", "numerical_checks": "In 24 cases at contacts, r²SCAN single points in VASP came within 0.08 eV of our DFT code's for one segregation energy each and any shift, and a finer k-mesh moved those by up to 0.04 eV. A longer search found no lower site for that energy but for a form of Se in Si that only a dense sheet can take. A slab thinner by a fifth moved four dopants' energies at one contact by up to 0.07 eV from the semiconductor's interior and 0.13 eV from the metal's.", "limits": "This is one ordered interface at 0 K, with one dopant atom in each cell. It has no steps, dislocations, vacancies, clusters or second phases, which can dominate a real sample, and nothing tests whether so much of the dopant would dissolve.", "interface": "Calculated figures here are r²SCAN's, unless another method is named. C49-TiSi₂ (space group Cmcm, with a = 3.53, b = 13.52 and c = 3.57 Å before straining) is laid with its (021) face on Si(110), and its [−1 0 0] direction along the semiconductor's [0 0 1]. The semiconductor has r²SCAN's own lattice, and the contact is strained to fit it, by +2.9% along that direction and +0.8% across it. That leaves it under a mean tension of 3.5 GPa, which a relaxed film lacks. That stress lowers a dopant's energy inside the contact by about 0.11 eV for each 5 Å³ that it adds, and does the opposite for one that shrinks the crystal. This orientation was picked because it fits a small cell, and needn't be the one in which a real film grows. The Si ends in a plane of 8 Si. The next plane has 1 Si, and the one over it 3 Si. The bonds from the semiconductor to the contact, up to 1.2 times the sum of the covalent radii, are 12 Si–Ti of 2.58 to 3.14 Å and 5 Si–Si of 2.30 to 2.45 Å. The slab has 29 Å of the semiconductor under 16 Å of the contact. The contact's far face is held on the strained crystal's sites, and is bare. Hydrogen closes every bond of the semiconductor's far face. The learned potential PET-MAD searched over where each crystal ends and how the two lie, with single atoms of Ti and Si added or removed, and r²SCAN relaxed 10 of its lowest structures. The lowest of those was taken. Short anneals with that potential then found no lower arrangement of the same atoms. The search may have missed a lower structure, and kept only abrupt ones, so any mixing or further reaction of the two crystals is left out. The structure wasn't compared with a measured one.", "definitions": "The segregation energy is that of the cell with N on the lowest site found at the interface, less that with it on the lowest found in one side's interior, both in place of Si. It is negative where the dopant prefers the interface, which reaches from about 4.9 Å under the boundary to 3.2 Å over it. The boundary is the height at which Si, below, meets C49-TiSi₂. The energies in sites count from that lowest site at the interface. Every cell is neutral and has one dopant, so in an interior too the dopants form a sheet. Its carriers can pass to the other side, 1 to 2 nm away, so that reference isn't a bulk crystal's at a set Fermi level. The shift is the doped cell's barrier for electrons less the clean cell's, from the electrostatic potential at the deep atoms of each side, so that it includes any band bending in the first 1 to 2 nm. The barrier for holes changes by as much the other way. A barrier lies between the Fermi level and a band edge of bulk Si, and is negative where the Fermi level is in that band. N was also tried in place of Ti or as an interstitial, with DFT only where the potential put that near the lowest. Sites that replace different atoms are compared at the chemical potentials that the crystals Si and TiSi₂ set.", "warnings": ["In r²SCAN the fit leaves C49-TiSi₂ under a mean tension of 3.5 GPa, which can move a misfitting dopant's energy there by tenths of an eV from a relaxed film's.", "Some of these results are doubtful; see the notes after them."], "dopant_density_in_1e14_per_cm2": 1.19, "segregation_energy_eV": {"from the interior of Si": {"r2SCAN": -2.09, "HSE06": null}, "from the interior of C49-TiSi₂": {"r2SCAN": -1.94, "HSE06": -2.08}}, "electron_barrier_shift_eV": {"r2SCAN": -0.15, "HSE06": -0.17}, "lowest_site_at_the_interface": {"relaxed_in": "r2SCAN", "place": "the first atomic layer of Si", "sort": "in place of Si", "height_over_the_boundary_A": -1.0, "neighbours": "2 Si at 1.73 to 1.76 Å and 1 Ti at 2.19 Å", "replaces_atom": 118, "moved_off_that_site_A": 0.7, "largest_move_of_another_atom_A": 1.5}, "partition_energy_eV": {"inside C49-TiSi₂ less inside Si": {"r2SCAN": -0.15, "HSE06": null}}, "barriers_eV": {"r2SCAN": {"clean": {"for electrons": 0.41, "for holes": 0.37}, "doped": {"for electrons": 0.26, "for holes": 0.52}}, "HSE06": {"clean": {"for electrons": 0.56, "for holes": 0.59}, "doped": {"for electrons": 0.39, "for holes": 0.76}}}, "at_a_lower_density_in_r2SCAN": {"dopant_density_in_1e14_per_cm2": 0.6, "segregation_energy_eV": {"from the interior of Si": -1.82, "from the interior of C49-TiSi₂": -1.66}, "electron_barrier_shift_eV": -0.07, "neighbours_at_the_interface": "2 Si at 1.73 to 1.77 Å and 1 Ti at 2.23 Å"}, "over_all_sorts_of_site_in_r2SCAN": {"lowest_sort": {"at the interface": "as an interstitial", "inside Si": "as an interstitial", "inside C49-TiSi₂": "as an interstitial"}, "segregation_energy_eV": {"from the interior of Si": -2.67, "from the interior of C49-TiSi₂": -2.35}, "electron_barrier_shift_eV": 0.0}, "sites": [{"relaxed_in": "r2SCAN", "place": "the interior of Si", "sort": "in place of Si", "height_over_the_boundary_A": -16.2, "neighbours": "4 Si at 1.99 to 2.05 Å", "replaces_atom": 59, "counts_as_the_interface": false, "energy_eV": {"r2SCAN": 2.29}, "raises_the_upper_ends_levels_against_the_lowers_by_eV": {"r2SCAN": 0.22}}, {"relaxed_in": "r2SCAN", "place": "the interior of Si", "sort": "in place of Si", "height_over_the_boundary_A": -16.2, "neighbours": "3 Si at 1.84 Å", "replaces_atom": 59, "moved_off_that_site_A": 0.6, "moment_muB": {"r2SCAN": 1.0}, "counts_as_the_interface": false, "energy_eV": {"r2SCAN": 2.09, "HSE06": null}}, {"relaxed_in": "r2SCAN", "place": "the interior of Si", "sort": "as an interstitial", "height_over_the_boundary_A": -16.2, "neighbours": "3 Si at 1.73 to 1.78 Å", "largest_move_of_another_atom_A": 0.7, "moment_muB": {"r2SCAN": 1.0}, "counts_as_the_interface": false, "energy_eV": {"r2SCAN": 1.95}}, {"relaxed_in": "r2SCAN", "place": "the interior of Si", "sort": "as an interstitial", "height_over_the_boundary_A": -15.5, "neighbours": "3 Si at 1.73 to 1.78 Å", "largest_move_of_another_atom_A": 0.7, "moment_muB": {"r2SCAN": 1.0}, "counts_as_the_interface": false, "energy_eV": {"r2SCAN": 1.84}}, {"relaxed_in": "r2SCAN", "place": "the fifth atomic layer of Si", "sort": "in place of Si", "height_over_the_boundary_A": -8.5, "neighbours": "4 Si at 1.98 to 2.05 Å", "replaces_atom": 95, "counts_as_the_interface": false, "energy_eV": {"r2SCAN": 2.15}, "raises_the_upper_ends_levels_against_the_lowers_by_eV": {"r2SCAN": 0.24}}, {"relaxed_in": "r2SCAN", "place": "the third atomic layer of Si", "sort": "in place of Si", "height_over_the_boundary_A": -4.7, "neighbours": "4 Si at 1.97 to 2.05 Å", "replaces_atom": 120, "counts_as_the_interface": true, "energy_eV": {"r2SCAN": 1.77, "HSE06": 1.78}, "electron_barrier_shift_eV": {"r2SCAN": -0.28, "HSE06": -0.42}}, {"relaxed_in": "r2SCAN", "place": "the second atomic layer of Si", "sort": "in place of Si", "height_over_the_boundary_A": -2.9, "neighbours": "4 Si at 1.90 to 2.04 Å", "replaces_atom": 136, "counts_as_the_interface": true, "energy_eV": {"r2SCAN": 0.96}, "electron_barrier_shift_eV": {"r2SCAN": -0.23}}, {"relaxed_in": "r2SCAN", "place": "the first atomic layer of Si", "sort": "in place of Si", "height_over_the_boundary_A": -1.5, "neighbours": "3 Si at 1.77 to 1.79 Å", "replaces_atom": 123, "moved_off_that_site_A": 0.8, "largest_move_of_another_atom_A": 0.8, "counts_as_the_interface": true, "energy_eV": {"r2SCAN": 0.04, "HSE06": -0.04}, "electron_barrier_shift_eV": {"r2SCAN": -0.07, "HSE06": -0.07}}, {"relaxed_in": "r2SCAN", "place": "the first atomic layer of Si", "sort": "in place of Si", "height_over_the_boundary_A": -1.3, "neighbours": "3 Si at 1.80 to 1.82 Å", "replaces_atom": 118, "moved_off_that_site_A": 1.0, "largest_move_of_another_atom_A": 0.8, "counts_as_the_interface": true, "energy_eV": {"r2SCAN": 0.09}, "electron_barrier_shift_eV": {"r2SCAN": -0.19}}, {"relaxed_in": "r2SCAN", "place": "the first atomic layer of Si", "sort": "in place of Si", "height_over_the_boundary_A": -1.2, "neighbours": "3 Si at 1.74 to 1.83 Å", "replaces_atom": 123, "moved_off_that_site_A": 0.4, "largest_move_of_another_atom_A": 1.1, "counts_as_the_interface": true, "energy_eV": {"r2SCAN": 0.2}, "electron_barrier_shift_eV": {"r2SCAN": 0.01}}, {"relaxed_in": "r2SCAN", "place": "the first atomic layer of Si", "sort": "in place of Si", "height_over_the_boundary_A": -1.0, "neighbours": "2 Si at 1.73 to 1.76 Å and 1 Ti at 2.19 Å", "replaces_atom": 118, "moved_off_that_site_A": 0.7, "largest_move_of_another_atom_A": 1.5, "counts_as_the_interface": true, "energy_eV": {"r2SCAN": 0.0, "HSE06": 0.0}, "electron_barrier_shift_eV": {"r2SCAN": -0.15, "HSE06": -0.17}}, {"relaxed_in": "r2SCAN", "place": "the interface", "sort": "as an interstitial", "height_over_the_boundary_A": 0.4, "neighbours": "1 Si at 1.74 Å and 2 Ti at 1.90 to 2.05 Å", "counts_as_the_interface": true, "energy_eV": {"r2SCAN": -0.83, "HSE06": -0.8}, "electron_barrier_shift_eV": {"r2SCAN": 0.0, "HSE06": 0.01}}, {"relaxed_in": "r2SCAN", "place": "the interior of C49-TiSi₂", "sort": "as an interstitial", "height_over_the_boundary_A": 7.9, "neighbours": "3 Si at 1.81 to 1.88 Å and 2 Ti at 2.07 Å", "counts_as_the_interface": false, "energy_eV": {"r2SCAN": 1.52}}, {"relaxed_in": "r2SCAN", "place": "the interior of C49-TiSi₂", "sort": "in place of Si", "height_over_the_boundary_A": 8.8, "neighbours": "2 Si at 1.86 to 1.90 Å and 3 Ti at 2.11 to 2.17 Å", "replaces_atom": 197, "moved_off_that_site_A": 0.9, "counts_as_the_interface": false, "energy_eV": {"r2SCAN": 2.05}}, {"relaxed_in": "r2SCAN", "place": "the interior of C49-TiSi₂", "sort": "in place of Si", "height_over_the_boundary_A": 9.0, "neighbours": "1 Si at 1.78 Å and 3 Ti at 1.93 to 2.18 Å", "replaces_atom": 197, "moved_off_that_site_A": 2.0, "counts_as_the_interface": false, "energy_eV": {"r2SCAN": 1.94, "HSE06": 2.08}}, {"relaxed_in": "r2SCAN", "place": "the interior of C49-TiSi₂", "sort": "as an interstitial", "height_over_the_boundary_A": 9.4, "neighbours": "3 Si at 1.77 to 1.91 Å and 2 Ti at 2.07 to 2.08 Å", "counts_as_the_interface": false, "energy_eV": {"r2SCAN": 1.63}}], "change_in_an_electrons_potential_energy": {"about": "In r²SCAN, with the dopant on that lowest site: the median over the other atoms in slices of 4 Å, against the deep atoms of Si.", "height_over_the_boundary_A": [-30, -27, -22, -17, -13, -9, -6, -2, 2, 6, 10, 14, 16], "eV": [0.0, 0.0, 0.0, 0.0, 0.0, 0.0, -0.01, 0.03, 0.04, 0.13, 0.15, 0.15, 0.16]}, "why_null": ["For HSE06's segregation energy from Si, HSE06's partition energy and an energy in sites: the metal took on a moment far from the dopant, which the clean cell wasn't allowed."], "structures": {"about": "Cartesian positions in Å, both relaxed in r²SCAN. The doped one has the lowest site at the interface, and began from PET-MAD's relaxed structure. Atoms count from 1.", "cell": [[7.6993, 5.4442, 0.0], [-7.6993, 5.4442, 0.0], [0.0, 0.0, 60.3723]], "boundary_z": 37.36, "held_atoms": [1, 2, 3, 4, 13, 14, 15, 16, 25, 26, 27, 28, 37, 38, 39, 40, 49, 50, 51, 52, 53, 54, 55, 56, 190, 191, 193, 194, 208, 209, 211, 212, 226, 227, 229, 230], "clean": ["Si -1.937 8.172 7.717", "Si -3.861 4.068 7.717", "Si 7.688 5.440 9.626", "Si -1.936 6.799 9.626", "Si 1.914 2.717 11.548", "Si -0.011 9.523 11.548", "Si 3.839 5.439 13.472", "Si 1.914 1.356 13.472", "Si -1.936 2.718 15.397", "Si 3.839 4.078 15.397", "Si -0.010 5.439 17.322", "Si 5.764 6.801 17.322", "Si 1.913 2.728 7.717", "Si -0.012 9.512 7.717", "Si 3.838 5.440 9.626", "Si 1.913 1.355 9.626", "Si -1.936 2.718 11.548", "Si 3.838 4.078 11.548", "Si -0.011 5.439 13.473", "Si 5.763 6.801 13.472", "Si 1.914 8.162 15.396", "Si -0.011 4.079 15.397", "Si -3.860 5.440 17.321", "Si 1.914 6.800 17.321", "Si 1.913 8.172 7.717", "Si -0.012 4.067 7.717", "Si -3.861 5.440 9.626", "Si 1.913 6.799 9.626", "Si -1.936 8.162 11.548", "Si -3.861 4.078 11.548", "Si 7.688 5.439 13.471", "Si -1.936 6.801 13.472", "Si 1.914 2.718 15.397", "Si -0.011 9.523 15.396", "Si 3.839 5.439 17.322", "Si 1.914 1.357 17.322", "Si -1.937 2.728 7.717", "Si 3.838 4.068 7.717", "Si -0.011 5.440 9.626", "Si 5.763 6.800 9.626", "Si 1.914 8.162 11.548", "Si -0.011 4.078 11.548", "Si -3.861 5.439 13.472", "Si 1.914 6.801 13.472", "Si -1.935 8.162 15.397", "Si -3.860 4.079 15.397", "Si 7.689 5.440 17.320", "Si -1.935 6.801 17.322", "H -1.936 7.305 6.500", "H -3.862 4.935 6.500", "H 1.913 1.861 6.501", "H -0.012 10.379 6.500", "H 1.913 7.305 6.500", "H -0.012 4.935 6.501", "H -1.936 1.861 6.501", "H 3.838 4.935 6.501", "Si 1.914 8.162 19.245", "Si -0.010 4.079 19.248", "Si -3.860 5.440 21.171", "Si 1.915 6.800 21.169", "Si -1.934 8.161 23.096", "Si -3.860 4.079 23.096", "Si 7.689 5.441 25.011", "Si -1.935 6.800 25.022", "Si 1.916 2.719 26.953", "Si -0.009 9.522 26.929", "Si 3.842 5.436 28.877", "Si 1.915 1.363 28.883", "Si -1.944 2.722 30.797", "Si 3.851 4.063 30.800", "Si -1.935 8.162 19.246", "Si -3.860 4.079 19.246", "Si 7.689 5.440 21.167", "Si -1.935 6.800 21.171", "Si 1.915 2.718 23.099", "Si -0.010 9.523 23.089", "Si 3.841 5.439 25.023", "Si 1.915 1.358 25.025", "Si -1.938 2.720 26.947", "Si 3.841 4.078 26.949", "Si -0.011 5.435 28.881", "Si 5.762 6.803 28.871", "Si 1.909 8.163 30.771", "Si -0.017 4.080 30.818", "Si -1.935 2.718 19.246", "Si 3.840 4.079 19.247", "Si -0.010 5.439 21.173", "Si 5.764 6.801 21.171", "Si 1.915 8.162 23.092", "Si -0.010 4.079 23.099", "Si -3.861 5.440 25.021", "Si 1.915 6.799 25.016", "Si -1.934 8.160 26.947", "Si -3.862 4.082 26.947", "Si 7.690 5.448 28.841", "Si -1.933 6.797 28.873", "Si 1.913 2.721 30.821", "Si -0.007 9.532 30.751", "Si 1.915 2.718 19.247", "Si -0.010 9.523 19.244", "Si 3.840 5.439 21.172", "Si 1.915 1.357 21.173", "Si -1.935 2.718 23.096", "Si 3.840 4.078 23.097", "Si -0.010 5.439 25.026", "Si 5.764 6.802 25.021", "Si 1.916 8.160 26.937", "Si -0.010 4.077 26.953", "Si -3.863 5.441 28.875", "Si 1.915 6.795 28.858", "Si -1.920 8.156 30.798", "Si -3.868 4.080 30.800", "Si -0.016 5.416 32.767", "Si -1.931 1.365 32.726", "Si 1.970 8.216 34.485", "Si 0.027 4.072 34.738", "Si -3.828 5.177 36.768", "Si 1.849 7.325 36.621", "Si -3.853 5.446 32.722", "Si 1.914 6.763 32.666", "Si -2.017 8.195 34.639", "Si -3.829 4.114 34.658", "Si 0.054 10.661 36.359", "Si -2.172 6.932 36.632", "Si -0.839 9.582 38.281", "Si 3.836 5.439 32.712", "Si 1.926 1.373 32.760", "Si -1.928 2.738 34.653", "Si 3.776 4.157 34.702", "Si 0.058 5.795 36.368", "Si -1.783 1.261 36.507", "Si -0.927 5.861 38.452", "Si -0.009 0.020 32.652", "Si -1.951 6.802 32.733", "Si 1.923 2.638 34.775", "Si -0.028 9.418 34.446", "Si 3.695 5.748 36.577", "Si -5.761 6.617 36.711", "Si -0.884 2.389 38.343", "Si 3.460 3.811 37.837", "Ti -5.907 4.203 38.712", "Ti -2.708 4.162 39.197", "Si 3.177 4.163 40.140", "Si -0.045 4.115 39.810", "Ti -4.298 4.145 41.910", "Ti -1.010 4.147 42.243", "Si 5.409 4.145 40.952", "Si 4.766 4.153 43.231", "Si 1.624 4.154 42.867", "Si 0.838 9.595 41.258", "Si -0.685 9.585 44.054", "Si -5.241 4.147 44.416", "Ti 1.734 5.842 38.792", "Ti 5.031 5.885 39.145", "Si -4.489 6.006 39.908", "Si -0.051 0.528 39.714", "Ti 3.397 5.990 41.942", "Ti 6.713 5.953 42.242", "Si -2.392 5.982 40.961", "Si -2.950 5.960 43.251", "Si -6.068 5.946 42.853", "Si 0.809 5.967 41.312", "Si -0.700 5.972 44.057", "Si 2.452 5.966 44.427", "Ti 1.697 2.385 38.980", "Ti -2.565 7.814 39.154", "Si 3.210 7.746 39.802", "Si 0.053 7.771 39.653", "Ti -4.312 7.763 41.951", "Ti -0.957 7.783 42.200", "Si -2.394 2.307 40.921", "Si -2.949 2.338 43.232", "Si 1.637 7.789 42.833", "Si 0.769 2.312 41.362", "Si -0.705 2.331 44.064", "Si 2.441 2.332 44.429", "Ti -2.641 4.148 45.071", "Ti 0.670 4.152 45.345", "Si -1.275 9.592 46.350", "Si 3.281 4.152 45.997", "Ti -0.986 4.150 48.174", "Ti 2.315 4.150 48.453", "Si 0.960 9.592 47.187", "Si 0.353 9.594 49.489", "Si 4.948 4.151 49.139", "Si -3.594 4.150 47.578", "Ti 0.708 4.150 51.285", "Ti 3.945 4.150 51.566", "Si -5.113 4.150 50.340", "Si -5.576 4.150 52.676", "Si -1.013 9.594 52.303", "Si -1.942 4.149 50.745", "Si -3.331 4.150 53.500", "Si -0.195 4.150 53.872", "Ti 5.056 5.967 45.069", "Ti 0.673 0.514 45.343", "Si -1.281 5.969 46.355", "Si -4.418 5.962 45.999", "Ti 6.713 5.965 48.174", "Ti -5.383 5.964 48.455", "Si 0.956 5.967 47.187", "Si 0.351 5.966 49.490", "Si -2.754 5.965 49.140", "Si 4.107 5.963 47.577", "Ti 0.708 0.521 51.285", "Ti -3.752 5.963 51.568", "Si 2.586 5.966 50.338", "Si 2.124 5.965 52.676", "Si -1.013 5.965 52.303", "Si 5.756 5.965 50.746", "Si 4.368 5.965 53.500", "Si -0.195 0.521 53.872", "Ti -2.647 7.779 45.061", "Ti 0.677 7.780 45.339", "Si -1.287 2.333 46.361", "Si 3.283 7.781 45.998", "Ti -0.986 7.781 48.173", "Ti 2.317 7.780 48.454", "Si 0.953 2.332 47.187", "Si 0.351 2.336 49.490", "Si -2.751 2.336 49.141", "Si -3.595 7.779 47.579", "Ti 0.707 7.780 51.285", "Ti 3.947 7.779 51.566", "Si 2.587 2.335 50.339", "Si 2.124 2.336 52.676", "Si -1.013 2.336 52.303", "Si -1.943 7.779 50.749", "Si -3.331 7.780 53.500", "Si -0.195 7.780 53.872"], "doped": ["Si -1.937 8.172 7.925", "Si -3.861 4.068 7.925", "Si 7.688 5.440 9.833", "Si -1.936 6.799 9.834", "Si 1.916 2.688 11.764", "Si -0.008 9.493 11.747", "Si 3.844 5.376 13.684", "Si 1.919 1.293 13.675", "Si -1.929 2.623 15.610", "Si 3.846 3.984 15.598", "Si -0.001 5.314 17.536", "Si 5.773 6.675 17.523", "Si 1.913 2.728 7.925", "Si -0.012 9.512 7.925", "Si 3.838 5.440 9.834", "Si 1.913 1.355 9.834", "Si -1.933 2.688 11.765", "Si 3.841 4.049 11.747", "Si -0.006 5.376 13.685", "Si 5.768 6.738 13.675", "Si 1.921 8.067 15.611", "Si -0.004 3.984 15.599", "Si -3.851 5.314 17.535", "Si 1.923 6.675 17.525", "Si 1.913 8.172 7.925", "Si -0.012 4.067 7.925", "Si -3.861 5.440 9.834", "Si 1.913 6.799 9.834", "Si -1.933 8.132 11.764", "Si -3.858 4.049 11.748", "Si 7.693 5.376 13.684", "Si -1.931 6.738 13.675", "Si 1.921 2.623 15.610", "Si -0.004 9.428 15.598", "Si 3.848 5.314 17.534", "Si 1.923 1.231 17.523", "Si -1.937 2.728 7.925", "Si 3.838 4.068 7.925", "Si -0.011 5.440 9.834", "Si 5.763 6.800 9.834", "Si 1.916 8.132 11.765", "Si -0.008 4.049 11.748", "Si -3.856 5.376 13.685", "Si 1.919 6.738 13.676", "Si -1.929 8.067 15.611", "Si -3.853 3.984 15.598", "Si 7.698 5.314 17.533", "Si -1.926 6.675 17.524", "H -1.936 7.305 6.708", "H -3.862 4.935 6.708", "H 1.913 1.861 6.709", "H -0.012 10.379 6.708", "H 1.913 7.305 6.708", "H -0.012 4.935 6.709", "H -1.936 1.861 6.709", "H 3.838 4.935 6.709", "Si 1.926 8.004 19.461", "Si 0.001 3.922 19.450", "Si -3.847 5.251 21.384", "Si 1.928 6.612 21.376", "Si -1.919 7.940 23.310", "Si -3.845 3.858 23.298", "Si 7.707 5.188 25.226", "Si -1.918 6.547 25.226", "Si 1.935 2.433 27.155", "Si 0.010 9.235 27.135", "Si 3.862 5.127 29.071", "Si 1.932 1.042 29.068", "Si -1.894 2.362 30.999", "Si 3.864 3.712 30.964", "Si -1.924 8.004 19.460", "Si -3.849 3.921 19.448", "Si 7.702 5.251 21.381", "Si -1.922 6.611 21.374", "Si 1.930 2.498 23.307", "Si 0.005 9.302 23.293", "Si 3.858 5.189 25.228", "Si 1.932 1.105 25.218", "Si -1.916 2.439 27.152", "Si 3.859 3.796 27.138", "Si 0.012 5.125 29.099", "Si 5.789 6.488 29.058", "Si 1.939 7.828 31.031", "Si 0.006 3.755 31.033", "Si -1.924 2.561 19.458", "Si 3.851 3.921 19.447", "Si 0.003 5.251 21.387", "Si 5.778 6.612 21.371", "Si 1.930 7.941 23.314", "Si 0.006 3.860 23.302", "Si -3.844 5.188 25.234", "Si 1.933 6.549 25.230", "Si -1.916 7.877 27.161", "Si -3.843 3.798 27.150", "Si 7.709 5.125 29.061", "Si -1.912 6.483 29.077", "Si 1.922 2.377 31.001", "Si 0.012 9.177 30.968", "Si 1.926 2.560 19.459", "Si 0.001 9.365 19.446", "Si 3.853 5.251 21.382", "Si 1.928 1.168 21.372", "Si -1.919 2.498 23.306", "Si 3.855 3.858 23.294", "Si 0.008 5.188 25.241", "Si 5.782 6.550 25.218", "Si 1.935 7.876 27.171", "Si 0.012 3.796 27.158", "Si -3.837 5.124 29.090", "Si 1.936 6.486 29.095", "Si -1.911 7.806 31.017", "Si -3.828 3.723 30.999", "Si 0.020 5.126 32.967", "Si -1.886 0.959 32.905", "Si 2.032 7.571 35.043", "Si 0.042 3.710 34.846", "Si -3.986 4.900 36.878", "N 2.281 6.569 36.470", "Si -3.861 5.049 32.931", "Si 1.958 6.446 32.960", "Si -1.981 7.787 34.881", "Si -3.894 3.690 34.866", "Si 0.075 10.466 36.444", "Si -2.578 6.788 36.936", "Si -0.901 9.697 38.400", "Si 3.860 5.087 32.852", "Si 1.941 0.978 32.905", "Si -1.914 2.427 34.741", "Si 3.843 3.796 34.817", "Si 0.160 4.218 37.163", "Si -1.775 1.006 36.579", "Si -0.774 6.119 38.267", "Si 0.044 -0.443 32.929", "Si -1.956 6.431 32.953", "Si 1.949 2.329 34.832", "Si 0.080 8.913 34.778", "Si 3.717 5.602 36.492", "Si -5.789 6.468 36.814", "Si -1.015 2.495 38.310", "Si 3.507 3.759 37.845", "Ti -5.968 4.505 38.812", "Ti -2.638 4.387 39.108", "Si 3.112 4.279 40.119", "Si -0.084 4.303 39.864", "Ti -4.313 4.268 41.884", "Ti -1.006 4.284 42.254", "Si 5.369 4.275 40.972", "Si 4.745 4.261 43.244", "Si 1.621 4.265 42.875", "Si 0.819 9.748 41.288", "Si -0.696 9.687 44.047", "Si -5.244 4.245 44.416", "Ti 1.808 5.938 38.509", "Ti 4.970 5.979 39.144", "Si -4.478 6.185 39.909", "Si -0.095 0.685 39.754", "Ti 3.398 6.110 41.919", "Ti 6.690 6.090 42.249", "Si -2.382 6.084 40.973", "Si -2.964 6.064 43.254", "Si -6.075 6.072 42.855", "Si 0.842 6.094 41.279", "Si -0.701 6.079 44.056", "Si 2.450 6.069 44.420", "Ti 1.597 2.541 38.938", "Ti -2.585 7.921 39.236", "Si 3.173 7.910 39.754", "Si 0.127 7.913 39.629", "Ti -4.316 7.891 41.967", "Ti -0.945 7.889 42.187", "Si -2.424 2.457 40.886", "Si -2.948 2.450 43.216", "Si 1.640 7.905 42.832", "Si 0.760 2.453 41.366", "Si -0.706 2.437 44.064", "Si 2.440 2.434 44.441", "Ti -2.647 4.237 45.063", "Ti 0.667 4.244 45.344", "Si -1.280 9.669 46.348", "Si 3.278 4.234 46.000", "Ti -0.987 4.208 48.172", "Ti 2.313 4.206 48.453", "Si 0.954 9.661 47.185", "Si 0.350 9.635 49.488", "Si 4.945 4.196 49.140", "Si -3.595 4.215 47.578", "Ti 0.707 4.173 51.284", "Ti 3.944 4.172 51.567", "Si -5.114 4.185 50.340", "Si -5.576 4.150 52.676", "Si -1.013 9.594 52.304", "Si -1.942 4.178 50.746", "Si -3.331 4.150 53.500", "Si -0.195 4.150 53.872", "Ti 5.049 6.057 45.067", "Ti 0.671 0.603 45.337", "Si -1.282 6.044 46.353", "Si -4.421 6.042 45.999", "Ti 6.711 6.020 48.172", "Ti -5.384 6.019 48.450", "Si 0.955 6.040 47.186", "Si 0.350 6.006 49.489", "Si -2.754 6.011 49.140", "Si 4.104 6.030 47.577", "Ti 0.705 0.542 51.284", "Ti -3.754 5.986 51.565", "Si 2.586 6.001 50.339", "Si 2.124 5.965 52.676", "Si -1.013 5.965 52.304", "Si 5.755 5.994 50.749", "Si 4.368 5.965 53.500", "Si -0.195 0.521 53.872", "Ti -2.649 7.868 45.065", "Ti 0.675 7.872 45.334", "Si -1.294 2.408 46.359", "Si 3.281 7.862 45.997", "Ti -0.988 7.838 48.173", "Ti 2.316 7.835 48.453", "Si 0.948 2.403 47.186", "Si 0.347 2.375 49.490", "Si -2.754 2.380 49.142", "Si -3.596 7.844 47.580", "Ti 0.707 7.802 51.283", "Ti 3.947 7.802 51.567", "Si 2.583 2.369 50.339", "Si 2.124 2.336 52.676", "Si -1.013 2.336 52.304", "Si -1.944 7.808 50.749", "Si -3.331 7.780 53.500", "Si -0.195 7.780 53.872"]}, "notes_on_the_results": {"warnings": ["At the interface r²SCAN puts N 0.83 eV lower as an interstitial, so the main values aren't those of its lowest site.", "In r²SCAN a site about halfway to the interior of Si differs from the like site there by −0.14 eV, so that reference depends on its depth or its neighbours.", "Inside Si, r²SCAN puts N 0.25 eV lower as an interstitial, so the main value from there isn't counted from its lowest site.", "In r²SCAN the segregation energy from Si changes by +0.27 eV at the lower density, so the main value isn't a lone dopant's.", "Inside C49-TiSi₂, r²SCAN puts N 0.42 eV lower as an interstitial, so the main value from there isn't counted from its lowest site.", "In r²SCAN the segregation energy from C49-TiSi₂ changes by +0.28 eV at the lower density, so the main value isn't a lone dopant's."]}, "run_times": ["r²SCAN relaxation in our DFT code, 57 runs (230 to 231 atoms): 332 to 1,305 s each on 16 vCPUs (AMD EPYC).", "search of the dopant's sites with the learned potential PET-MAD (230 atoms): 988 s on 16 vCPUs (Intel Xeon).", "r²SCAN single point in our DFT code, 30 runs (2 to 231 atoms): 3 to 1,077 s each on 16 vCPUs (AMD EPYC).", "r²SCAN single point in our DFT code, 12 runs (230 to 460 atoms): 308 to 879 s each on 32 vCPUs (AMD EPYC).", "r²SCAN relaxation in our DFT code, 8 runs (230 to 460 atoms): 466 to 775 s each on 32 vCPUs (AMD EPYC).", "r²SCAN single point in our DFT code, 4 runs (230 to 460 atoms): 783 to 1,093 s each on 60 vCPUs (AMD EPYC, Intel Xeon).", "HSE06 single point in our DFT code, 12 runs (230 to 231 atoms): 200 to 278 s each on 32 vCPUs (AMD EPYC).", "run in our DFT code that needed a larger machine, 2 runs (230 atoms): 655 to 795 s each on 60 vCPUs (Intel Xeon).", "HSE06 single point in our DFT code, 3 runs (230 atoms): 522 to 1,859 s each on 60 vCPUs (AMD EPYC, Intel Xeon).", "HSE06 single point in our DFT code (2 atoms): 7 s on 16 vCPUs (AMD EPYC).", "r²SCAN relaxation in our DFT code (460 atoms): 1,257 s on 60 vCPUs (Intel Xeon).", "r²SCAN band edges of a bulk crystal in our DFT code, 2 runs (2 atoms): 5 s each on 16 vCPUs (AMD EPYC).", "HSE06 band edges of a bulk crystal in our DFT code (2 atoms): 7 s on 16 vCPUs (AMD EPYC)."]}